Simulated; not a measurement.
{"formula": "Pd3PtAg2", "space_group": "P2_1/m", "property": "optical response and colour of a metal", "method": {"name": "r²SCAN", "program": "dft", "known_error": "In our tests on 21 metals, its reflectance near 633 nm missed the measured one by 4 percentage points in the median, but by 19 to 28 in copper, TiN and AuAl₂, and in an earlier test by 38 in VN."}, "notes": ["The spectrum is that of independent particles, without local fields or spin–orbit coupling. The free electrons' damping isn't calculated, but taken as 0.1 eV. The transitions between bands are smeared by 0.1 eV, and their lifetimes, which would smooth peaks and dips, are left out.", "A reflectance is a flat surface's at normal incidence, and the colour is that of its mirror reflection in daylight. They and ε are means over polarisations. The film is free-standing and has that mean ε, and the sunlight is AM1.5G. The sphere is far smaller than the wavelength, and a value for a range is a mean over photon energy.", "r²SCAN puts the filled d bands of Ag too high, so any transitions from them begin too low, in a true metal by some tenths of an eV.", "The lowest plasmon is taken as the first energy at which ε₁ rises through zero with an ε₂ under 2, or under 5 if that zero is sharp. The strongest peak of energy loss can lie far higher. Over 8 eV ε₁ often grazes zero, so the plasmon can be many eV wide, and another zero could have counted. Its energy hasn't been tested against measurement."], "values": {"unscreened_plasma_energy_of_free_electrons_eV": 4.72, "least_unscreened_plasma_energy_over_polarisations_eV": 3.7, "polarisation_of_plasmon_and_onset": "in the direction in which the crystal conducts best", "lowest_plasmon_eV": 22.5, "interband_onset_eV": null, "reflectance_percent": {"450 nm": 58, "550 nm": 64, "633 nm": 66, "650 nm": 67}, "permittivity_at_633_nm": {"ε1": -11, "ε2": 18}, "interband_ε2": {"0.5 eV": 107, "0.75 eV": 57, "1 eV": 39, "1.25 eV": 30, "1.5 eV": 24, "2 eV": 17, "3 eV": 9.8, "5 eV": 5.0}, "plasmonic_quality_−ε1/ε2_at_633_nm": 0.61, "colour_CIELAB": {"L*": 84, "a*": 0, "b*": 5, "C*": 5}, "sunlight_absorbed_by_an_opaque_piece_percent": 31, "daylight_through_a_10_nm_film_percent": 26, "width_of_hyperbolic_range_eV": 0.0, "absorption_of_a_small_sphere_in_water_um2_per_um3": {"400 to 700 nm": 19, "700 to 1350 nm": 4.0}, "mean_interband_ε2_from_800_to_2500_nm": 45}, "structure": {"cell": {"a": 7.99, "b": 2.778, "c": 8.468, "beta": 90.85}, "sites": [["Pd", "2e", 0.1183, 0.25, 0.4125], ["Pd", "2e", 0.6216, 0.25, 0.0859], ["Pd", "2e", 0.6253, 0.25, 0.7497], ["Pt", "2e", 0.1287, 0.25, 0.7503], ["Ag", "2e", 0.1281, 0.25, 0.0831], ["Ag", "2e", 0.6271, 0.25, 0.4198]], "relaxed_in": "r²SCAN", "starting_structure": "a calculated one from the Alexandria database"}, "ground_state": {"method": "r²SCAN", "program": "dft", "energy_above_hull_meV_per_atom": 36, "magnetic_order": "none"}, "notes_on_the_results": {"notes": ["The free electrons' plasma energy is 4.72 eV (5.8 along b, 4.4 along c and 3.7 along a). The plasmon is given for light polarised in the direction in which the crystal conducts best. That polarisation's ε₁ first rises through zero at 7.18 eV, but with an ε₂ of 2.5 that is too damped to count as a plasmon. With such a loss a zero counts only if its width is under a fifth of its energy, and this one's width is 6.59 eV. The lowest zero that is sharp, or has little loss, is the plasmon at 22.50 eV.", "For light polarised in the direction in which the crystal conducts best, the ε₂ of the transitions between bands is already over 1 at 0.3 eV, the lowest energy that is looked at, so no onset is given. A clear window, in which it stays under 1 just above the plasmon, is looked for only where the plasmon lies under 5 eV.", "At 633 nm, depending on the polarisation, the reflectance runs from 62 to 69%, a contrast of 7 points.", "The absorption of a small sphere of it in water has no strong, clear peak between 0.5 and 5 eV, but rises to 98 μm² per μm³ by 5 eV. The sphere's plasmon needs ε₁ near −3.5 and a small ε₂.", "From 6.99 eV to 7.17 eV, ε₁ is negative for one polarisation and positive for another. But to count as hyperbolic it has to be larger in size than ε₂ in both, and no such range is 0.05 eV wide. Within that stretch it comes nearest at 7.08 eV, where ε is −0.09 + 2.5i along b and 0.09 + 2.5i along c."]}, "run_times": {"this_property": ["r²SCAN single point with independent-particle optics (12 atoms, 330 k-points, 165-point k-mesh for the optics, 211 bands, k·p interpolation between the k-points): 72 s on 16 vCPUs (AMD EPYC)."]}}